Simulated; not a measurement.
{"property": "capture of carriers at a defect's level", "host": "Hf₀.₅Zr₀.₅O₂ in hafnia's polar orthorhombic form, with Hf and Zr in alternate (001) planes", "formula": "HfZrO4", "space_group": "Pc", "defect": "an interstitial O", "symbol": "O_i", "level": "(+2/+1)", "method": "Every value is calculated by DFT, and not measured, in our plane-wave PAW DFT code. Each is under its method's name: the screened hybrid HSE06; DD-r²SCAN, which is r²SCAN with a share of 1/ε∞ = 0.205 of unscreened exact exchange; the middle-range hybrid HISS; or plain r²SCAN, whose gap is too narrow. The cell has 144 sites, on r²SCAN's lattice, with one mean-value k-point and smooth cutoffs centred on 510 eV (HSE06 and HISS) and 540 eV (DD-r²SCAN and r²SCAN). Each charge's start came from a search of many sites, shapes and spins in r²SCAN and HSE06, on an earlier build. HSE06 relaxed those starts. To find two states that a downhill path joins, one charge's structure is then given the other charge and relaxed. Each method relaxed both states at those spins, and followed each along the line through the minima, with closed shells kept unpolarised. Lower electronic states were searched for at both minima's structures, and not at the other points. The points take a looser SCF tolerance than the default, which moved a test's energy by under 0.2 meV. Where the carrier leaves its orbital on the defect, the difference of the two curves is extended as a straight line. Levels have Kumagai and Oba's correction (Phys. Rev. B 89, 195205), and count from that method's own band edges. The ions beyond the cell are added, as a second vibration that a point charge displaces, to the relaxation energies, Huang–Rhys factors, light, barriers and cross-sections. Cross-sections follow Alkauskas, Yan and Van de Walle (Phys. Rev. B 90, 075202), on each method's anharmonic curves. All take HSE06's electron–phonon coupling with the bands within 26 meV of the edge, uncorrected for the cell's charge, and a point charge's Sommerfeld factor at HSE06's harmonic mean mass. That analysis is by our own code. There is no spin–orbit coupling, dispersion term, vibrational entropy or narrowing of the gap by vibrations.", "lab_check": {"result": "This kind missed most of the marks that were set before it was compared with measurements. Only its levels passed. The figures are HSE06's, mostly for Si, Ge and GaN, and no gate oxide or silicon nitride was checked.", "levels": "Passed in HSE06 and DD-r²SCAN, and missed in the other two. 55 of 57 were found, and missed by 0.13 eV on average (10% of the gap), and by up to 0.67. DD-r²SCAN's missed by 0.13, HISS's by 0.18 and r²SCAN's by 0.28. Differences within a host missed by 0.14 eV, which is 90% of their mean size, though those over 0.2 eV had the right sign in 93% of pairs. The only three in oxides (Ga₂O₃ and ZnO) were all about 0.4 eV too shallow (34 to 71% of their depth). HSE06's gaps of GaN and AlN are 8% too narrow, and the other hybrids' 5 to 16% too wide. Oxides' gaps may be further off.", "relaxation_energies": "Missed. 20 were too large by 0.17 eV on average (53% of the measured mean), as an offset and not a factor, and the other hybrids' were larger still. In GaN about 0.07 eV of that comes from how the measured ones are defined. Changes within a host were good to 28%, and those over 0.1 eV had the right sign in 96% of pairs. Ten phonon energies were 37% too low, largely as they leave out the ions beyond the cell.", "light": "Missed. All 16 energies were too low, by 0.45 eV on average (17%; DD-r²SCAN's missed by 12% and HISS's by 11%) and by up to 1.3 in ZnO, though changes over 0.2 eV within a host all had the right sign. Ten widths in GaN were within 11% on average, but their order was unreliable.", "cross_sections": "Missed badly. 30 of 44 got a value. The 16 that release under three times their relaxation energy were off by a median factor of 10, and by up to 10⁵. The other 14 were off by a median factor of about 6,000, and by up to 10¹⁰ or more, nearly all too low, as were all 7 at attractive centres.", "barriers": "Missed. The cross-sections' own had a value for only 11, which missed by 0.02 eV on average, or as much as their size. Of the 16 classical barriers on the curves, 8 were under 0.1 eV, and the rest were 0.12 to 2.3 eV. So a high barrier or a small cross-section here doesn't show that the real capture is slow."}, "known_error": "A random sample, of 69 levels of 25 defects, was repeated in HSE06 in a cell about twice as large, at one k-point. In gaps over 2 eV the levels moved by 0.3% of the gap on average, the relaxation energies by 1.5% of their mean and the barriers by 5% of theirs. In narrower gaps those were 1.3%, 7% and 27%, the last mostly in a few cases. Cross-sections typically moved under twofold, but at worst by over 10⁵ (in Ge). By the later, fuller set of those repeats, about one in nine distances between the minima, and one in seven Huang–Rhys factors, moved by 10% or more. Searching 26 crossings in all coordinates changed their barriers by about 20% of their mean, and lowered 5 by over 0.1 eV. In a small cell, VASP's HSE06 repeated 172 sums of the two relaxation energies to 0.3% of their mean in the wider gaps, and to 0.5% in the narrower. In one more it ended in another electronic state, and was 55% higher. A barrier that rests on an extended curve is rough. Searching 61 defects again, with three times the random moves, found a lower state at 7 of their 183 stable charges (4%).", "definitions": "Q is the mass-weighted distance along the straight line from the higher charge's minimum (x = 0) to the lower's (x = 1). A charge's relaxation energy is its energy at the other's structure above its own minimum. Its phonon energy is from the cell's curvature along Q about that minimum, and its Huang–Rhys factor counts the phonons in its relaxation. A barrier on the curves is the least classical energy at which the two states meet, with the carrier at its band's edge. Tunnelling or a crossing off the line can make a real activation energy far lower, and a repulsive centre's field adds to it. Marcus's is (released − λ)²/4λ, for the mean relaxation energy λ, where the two are within twofold. A capture is inverted if it releases more than the final charge's relaxation energy. Light's energies are vertical ones, between the level and that band's edge. They're given where they lie in the gap and both charges keep the carrier on the defect, and don't show that it glows. A width is at half height, for a Gaussian. It takes one vibration along the line for all those in the cell, and so is narrower than they would give wherever soft and stiff ones both take part. A cross-section is for direct capture by many phonons alone, into one final structure, and is the coefficient over √(3kT/m), with the density-of-states mass. It leaves out capture through excited or hydrogen-like states, other vibrations, Auger capture and light, so a real one can be far larger. The carrier is taken to be in its band, though many oxides trap holes by themselves. A host's atom between the sites, with an empty site beside it, has sometimes just swung aside by about 1 Å, with its bonds whole. A small v is a vacancy.", "notes_with_values_in_HSE06_unless_they_name_another_method": ["In this host HSE06 traps a hole with no defect, about 0.35 eV from its band's edge. So a defect binds one only by as much as its level is deeper than that.", "Some of these results are doubtful; see the notes after them."], "band_gap_eV": {"HSE06": 5.62, "DD-r²SCAN": 6.33, "HISS": 6.49, "r²SCAN": 4.47}, "level_above_valence_band_eV": {"HSE06": 1.53, "DD-r²SCAN": 1.7, "HISS": 2.12, "r²SCAN": 0.46}, "distance_between_the_minima_u½Å": {"HSE06": 3.68, "DD-r²SCAN": 3.73, "HISS": 3.8, "r²SCAN": 3.85}, "longest_move_of_an_atom_Å": {"HSE06": 0.42, "DD-r²SCAN": 0.44, "HISS": 0.48, "r²SCAN": 0.43}, "part_of_each_relaxation_energy_from_ions_beyond_the_cell_eV": 0.29, "states": [{"charge": 2, "net_spin_μB": 0, "structure_in_HSE06": "One O lies between the sites, with 1 O at 1.44 Å, 2 Zr at 2.13 to 2.69 Å and 1 Hf at 2.25 Å. One O lies between the sites, with 1 O at 1.44 Å, 2 Hf at 2.12 to 2.18 Å and 1 Zr at 2.51 Å. A 3-fold site of O is empty, 1.41 Å from the O and 1.19 Å from the O. Those two atoms are 2.50 Å apart.", "relaxation_energy_eV": {"HSE06": 2.41, "DD-r²SCAN": 2.46, "HISS": 3.13, "r²SCAN": 1.36}, "phonon_energy_meV": {"HSE06": 70, "DD-r²SCAN": 71, "HISS": 77, "r²SCAN": 63}, "Huang_Rhys_factor": {"HSE06": 34.0, "DD-r²SCAN": 34.0, "HISS": 40.0, "r²SCAN": 21.0}}, {"charge": 1, "net_spin_μB": 1, "structure_in_HSE06": "One O lies between the sites, with 1 O at 1.43 Å, 2 Zr at 2.14 to 2.68 Å and 1 Hf at 2.28 Å. Of the host's other atoms, these have drawn together: Zr–O from 3.45 to 2.52 Å. Of the host's other atoms, these have drawn apart: Zr–O from 2.16 to 3.07 Å.", "relaxation_energy_eV": {"HSE06": 3.7, "DD-r²SCAN": 3.88, "HISS": 4.08, "r²SCAN": 3.42}, "phonon_energy_meV": {"HSE06": 36, "DD-r²SCAN": 35, "HISS": 35, "r²SCAN": 31}, "Huang_Rhys_factor": {"HSE06": 99.0, "DD-r²SCAN": 110.0, "HISS": 110.0, "r²SCAN": 110.0}}], "electron_capture": {"reaction": "O_i(+2) + e⁻ → O_i(+1)", "centre": "attractive", "energy_released_eV": {"HSE06": 4.09, "DD-r²SCAN": 4.63, "HISS": 4.38, "r²SCAN": 4.0}, "barrier_rests_on_an_extended_curve_in": "HSE06, DD-r²SCAN, HISS and r²SCAN", "barrier_on_the_curves_eV": {"HSE06": "0.0 to 0.2, by where the extension begins", "DD-r²SCAN": "0.0 to 0.5, by where the extension begins", "HISS": "0.0 to 0.2, by where the extension begins", "r²SCAN": "0.0 to 0.9, by where the extension begins"}, "Marcus's_barrier_eV": {"HSE06": 0.09, "DD-r²SCAN": 0.17, "HISS": 0.04}, "emitted_light_eV": {"HSE06": 0.39, "DD-r²SCAN": 0.76, "HISS": 0.3, "r²SCAN": 0.59}, "no_cross_section": "No usable electron–phonon coupling was obtained."}, "hole_capture": {"reaction": "O_i(+1) + h⁺ → O_i(+2)", "centre": "repulsive", "energy_released_eV": {"HSE06": 1.53, "DD-r²SCAN": 1.7, "HISS": 2.12, "r²SCAN": 0.46}, "Marcus's_barrier_eV": {"HSE06": 0.19, "DD-r²SCAN": 0.17, "HISS": 0.15}, "absorbed_light_that_frees_the_carrier_eV": {"HSE06": 5.23, "DD-r²SCAN": 5.58, "HISS": 6.19, "r²SCAN": 3.88}, "doubts_on_the_cross_section": "The coupling was taken at a minimum beyond the stretch over which the curves follow one orbital, so it may be another orbital's.", "direct_multiphonon_cross_section_at_300_K_cm²": {"HSE06": 4e-19, "DD-r²SCAN": 2.3e-18, "HISS": 1e-18, "r²SCAN": 5e-23}, "its_range_among_the_hybrids_in_decades": 0.8, "in_HSE06": {"coupling_eV_per_u½Å": 0.034, "coupling_taken_at": "O_i(+2)", "Sommerfeld_factor_at_300_K": 0.016, "coefficient_at_300_K_cm³_per_s": 3e-12, "cross_section_cm²": {"150 K": 5e-21, "450 K": 3.9e-18}, "its_activation_energy_near_300_K_eV": 0.16}}, "agreement_between_methods": {"the_level_lies": {"in the gap's lower half": "HSE06, DD-r²SCAN, HISS and r²SCAN"}, "the_electron's_capture_is": {"inverted": "HSE06, DD-r²SCAN, HISS and r²SCAN"}, "the_hole's_capture_is": {"not inverted": "HSE06, DD-r²SCAN, HISS and r²SCAN"}, "range_of_λ_among_the_hybrids_as_percent_of_its_mean": 17}, "atoms_in_HSE06": {"orbital_that_takes_the_carrier": "By Löwdin's projections at x = 0.5 and one k-point, which can make like atoms differ, it has 44% on O2 (mostly p) and 39% on O4 (mostly p), and 1% on the half of the atoms that is furthest from the defect.", "bonds_and_near_distances_that_change_most_Å_from_+2_to_+1": ["O4–O2 1.441 → 2.144", "Zr4–O4 2.241 → 2.089", "Hf3–O3 2.472 → 2.368", "Zr2–O4 2.245 → 2.142", "Hf1–O11 2.105 → 2.207", "O1–Zr3 3.076 → 2.988"], "columns": "atom | place at x = 0, in Å from the defect's middle | move to x = 1, in Å | moments at x = 0 and 1, in μB | Bader charges likewise", "nearest_atoms": ["O1 | 0.39 -0.47 -1.14 | 0.05 -0.08 -0.14 | 0.00 0.03 | -0.69 -0.68", "O2 | -0.34 0.22 1.15 | 0.28 0.17 -0.27 | 0.00 0.57 | -0.71 -0.97", "O3 | 1.28 -0.42 -2.27 | 0.04 0.01 -0.14 | 0.00 0.01 | -0.75 -0.76", "O4 | -1.17 0.19 2.32 | -0.17 0.12 0.27 | 0.00 0.32 | -0.76 -1.17", "Hf1 | -2.01 1.43 0.68 | 0.09 -0.08 0.09 | 0.00 0.00 | 2.75 2.77", "Zr1 | 0.45 1.50 -1.97 | 0.01 -0.02 0.02 | 0.00 0.00 | 2.70 2.70", "Hf2 | 0.92 -1.53 0.78 | -0.02 0.05 -0.03 | 0.00 0.01 | 2.79 2.79", "O5 | 1.40 -0.49 2.67 | -0.02 -0.02 0.01 | 0.00 0.00 | -1.34 -1.34", "O6 | -1.30 0.36 -2.66 | -0.02 0.01 0.02 | 0.00 0.00 | -1.35 -1.35", "O7 | -0.78 2.50 -0.59 | 0.01 0.02 0.01 | 0.00 0.01 | -1.39 -1.39", "O8 | -0.78 -2.51 -0.51 | 0.00 0.01 0.00 | 0.00 0.00 | -1.36 -1.36", "Zr2 | 0.56 1.29 3.23 | -0.07 -0.04 -0.05 | 0.00 0.00 | 2.74 2.75", "O9 | 2.62 -0.48 0.13 | 0.01 0.01 -0.04 | 0.00 0.00 | -1.37 -1.37", "O10 | -0.62 2.67 1.98 | 0.00 0.06 0.01 | 0.00 0.00 | -1.39 -1.38", "Zr3 | 3.24 -1.46 -1.77 | 0.00 -0.01 -0.02 | 0.00 0.00 | 2.74 2.74", "Zr4 | -2.17 -1.57 3.28 | 0.02 0.08 -0.01 | 0.00 0.01 | 2.75 2.75", "Hf3 | 0.80 -1.49 -4.44 | 0.01 0.00 -0.01 | 0.00 0.00 | 2.77 2.77", "O11 | -3.45 2.33 -0.56 | 0.03 -0.03 0.02 | 0.00 0.00 | -1.39 -1.39"]}, "curves_in_HSE06": {"columns": "x | Q in u½Å | the cell's energy in eV above its own minimum, of O_i(+2) | of O_i(+1). Brackets mark a point that the curve leaves out, as one charge's electrons are changing their state there or before it, and a dash one that wasn't obtained.", "points": ["-0.44 | -1.62 | 2.664 | –", "-0.35 | -1.28 | 1.449 | –", "-0.25 | -0.91 | 0.627 | –", "-0.17 | -0.63 | 0.275 | (4.110)", "0.00 | 0.00 | 0.000 | (3.414)", "0.25 | 0.92 | 0.343 | 1.854", "0.50 | 1.84 | 1.020 | 0.698", "0.75 | 2.76 | 1.665 | 0.147", "1.00 | 3.68 | 2.121 | 0.000", "1.23 | 4.54 | (2.415) | 0.097", "1.60 | 5.87 | (2.797) | 0.534", "2.02 | 7.43 | – | 1.388", "2.43 | 8.94 | – | 2.672"]}, "host_crystal": {"primitive_cell_Å": ["0.0000 5.0511 0.0000", "-0.0077 0.0000 5.0781", "5.2654 0.0000 -0.0080"], "supercell_matrix": [[-2, 1, -1], [1, -2, -1], [-1, -2, 1]], "nearest_image_Å": 12.5, "means_over_directions_in_r²SCAN": {"optical_permittivity": 4.88, "static_permittivity": 23.6, "mean_longitudinal_optical_phonon_meV": 83}, "masses_of_one_band_and_valley_in_HSE06": {"electron": {"density_of_states": 1.8, "harmonic_mean": 1.8}, "hole": {"density_of_states": 2.5, "harmonic_mean": 1.7}}}, "notes_on_the_results": {"notes_with_values_in_HSE06_unless_they_name_another_method": ["At the other charge's structure O_i(+2) has a lower electronic state than the one whose values are given: by 0.42 eV in HSE06 (net spin 2 μB), 0.55 eV in DD-r²SCAN (net spin 2 μB), 0.62 eV in HISS (net spin 2 μB) and 0.32 eV in r²SCAN (net spin 2 μB).", "This O_i(+1) lies 0.44 eV above the lowest that was found at that charge, and so is metastable. The level between the two charges' lowest states is at 1.09 eV from the valence band's edge.", "O_i(+1) is never the lowest charge (a negative U), by at least 0.14 eV: +2 and 0 are equal at 0.96 eV from the valence band's edge.", "In HSE06, DD-r²SCAN, HISS and r²SCAN the carrier changes its orbital on the defect between the minima. The curves keep to one orbital, so barriers beyond that change are less sure.", "In r²SCAN the relaxation energy of O_i(+2) is from a calculated point that the curves leave out, where the carrier has partly spread. The extended curve passes above it, at 1.56 eV, since the spreading lowers that point and the extension can overshoot."]}, "run_times": ["HSE06 relaxation and search for lower electronic states in our DFT code, 2 runs (145 atoms): 33 to 43 s each on one H200.", "HSE06 relaxation and search for lower electronic states in our DFT code, 2 runs (145 atoms): 28 to 40 s each on one H100.", "HSE06 in our DFT code: both charges' relaxations, the points of both curves, and the searches for lower electronic states (145 atoms): 227 s on one H100.", "HSE06 relaxation of the perfect supercell, and band edges in the primitive cell, in our DFT code (144 atoms): 24 s on one H200.", "HSE06 electron–phonon couplings with the band edges in our DFT code (145 atoms): 62 s on one H100.", "DD-r²SCAN in our DFT code: both charges' relaxations, the points of both curves, and the searches for lower electronic states (145 atoms): 418 s on one H100.", "DD-r²SCAN relaxation of the perfect supercell, and band edges in the primitive cell, in our DFT code (144 atoms): 24 s on one H200.", "HISS in our DFT code: both charges' relaxations, the points of both curves, and the searches for lower electronic states (145 atoms): 276 s on one H100.", "HISS relaxation of the perfect supercell, and band edges in the primitive cell, in our DFT code (144 atoms): 34 s on one H200.", "r²SCAN in our DFT code: both charges' relaxations, the points of both curves, and the searches for lower electronic states (145 atoms): 1,287 s on 32 vCPUs (Intel Xeon 6975P-C).", "r²SCAN relaxation of the perfect supercell, and band edges in the primitive cell, in our DFT code (144 atoms): 17 s on 32 vCPUs (AMD EPYC)."]}